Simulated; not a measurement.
{"material": "Pt(111) on SrF₂(111) (fluorite structure)", "family": "metal films on oxides and halides", "design": {"metal": "Pt(111)", "substrate": "SrF2(111)"}, "interface": "Pt(111) on SrF₂(111) (fluorite structure)", "metal_structure": "fcc", "model": "A clean film on a clean face, at 0 K. It is strained to a common cell with at least six of its atoms to a layer, and never to a smaller one or a multiple of that, even where the two lattices match, so it usually meets the face at many different sites. The work of adhesion is the work to part them, or twice the metal's surface energy if that is less. The contact angle follows from it by the Young–Dupré equation.", "method": "r²SCAN+rVV10 with PAW at 450 eV, in the DFT code. The learned potential PET-MAD searched for the face's reconstruction and the film's placing, and DFT relaxed the lowest that it found, with the ceramic's lower half held and the film's outer layers rigid. There is no dipole correction. Each material's crystal and surface energy, and an insulator's band edges, were calculated once beforehand, and aren't among this design's timed runs.", "check_against_measurements": {"summary": "The work of adhesion was compared with published wetting, mostly read at second hand (Harding 1970, Ogino 1973, Li 1992, Gladkikh 2015, and others). Nearly all is of liquid drops, whose works were divided by 0.78, the median ratio of the liquids' measured tensions to the calculated surface energies. On 46 pairs, changes were 0.73 J/m² off, against 0.84 for predicting none, but changes of substrate alone were no better than predicting none, and Fe, Co and Ni on silica came out about 1 J/m² too low. So the least change is supported only for a change of metal. A single contact angle, fitted to all pairs, does better, at 0.60. Pairs that reacted in the laboratory were left out, though some are allowed here, such as Ti on MgO. The angle was not scored, and the height and the barrier are unchecked. Three pairs that were found later, on Y₂O₃ and BaTiO₃, were missed by 0.4 to 0.6 J/m², and leave those figures nearly as they are. Only 16 of the listed crystals were compared, so the rest are unchecked, as are films of Sb, Bi and compounds.", "properties": {"work of adhesion": {"bar": "missed, with an error in a change of 0.73 J/m² where at most 0.45 was allowed, and 73% of signs right where 80% were needed", "least_change_taken_as_resolved": "0.8 J/m²"}}, "failed": {"a work of adhesion's change between two substrates": "an error in a change of 0.68 J/m², against a bar of 0.45 and 0.60 for predicting no change"}}, "work_of_adhesion_J_per_m2": 0.53, "work_to_part_J_per_m2": 0.53, "work_to_part_before_sides_relax_J_per_m2": 0.56, "work_to_part_by_PET_MAD_J_per_m2": 0.27, "given_back_as_sides_relax_J_per_m2": {"film": 0.02, "ceramic": 0.01}, "contact_angle_degrees": 138, "metal_surface_energy_J_per_m2": 2.1, "ceramic_surface_energy_mean_of_both_faces_J_per_m2": 0.53, "first_layer_above_highest_ceramic_atom_angstrom": 2.53, "first_layer_to_nearest_ceramic_atom": {"Pt–F": {"least_angstrom": 2.57, "mean_angstrom": 3.01, "film_atoms": 9, "film_atoms_near_the_least": 3, "near_means_within_angstrom": 0.35}, "Pt–Sr": {"least_angstrom": 3.47, "mean_angstrom": 3.7, "film_atoms": 9, "film_atoms_near_the_least": 6, "near_means_within_angstrom": 0.35}}, "in_the_top_angstrom_of_a_cell_of_the_bare_face": "1 F and 1 Sr", "area_angstrom2": 57.5, "film_principal_strains": [-0.0213, -0.0213], "angle_as_laid_between_film_shortest_in_plane_bond_and_face_shortest_repeat_degrees": 0.0, "k_mesh": [4, 4, 1], "electron_barrier_with_HSE06_edges_eV": 4.71, "ceramic_HSE06_gap_on_its_mesh_eV": 9.11, "barrier_range_over_the_middle_atoms_eV": 0.09, "barrier_definition": "The bulk's HSE06 conduction edge, lined up on the electrostatic potential at the slab's middle atoms, less the slab's r²SCAN+rVV10 Fermi level. The range is the span of those atoms' line-ups. That span is between single sites of a thin, relaxed slab, and isn't the mean's error. In 173 test designs the innermost atoms alone moved the mean by at most about 0.25 eV.", "bulk_HSE06_and_r2SCAN_edges_seconds_on_16_CPUs": 8, "structure_relaxed_by_PET_MAD": {"cell_angstrom": [[8.151, 0.0, 0.0], [4.075, 7.059, 0.0], [0.0, 0.0, 28.887]], "elements": ["F", "F", "F", "F", "Sr", "Sr", "Sr", "Sr", "F", "F", "F", "F", "F", "F", "F", "F", "Sr", "Sr", "Sr", "Sr", "F", "F", "F", "F", "F", "F", "F", "F", "Sr", "Sr", "Sr", "Sr", "F", "F", "F", "F", "Pt", "Pt", "Pt", "Pt", "Pt", "Pt", "Pt", "Pt", "Pt", "Pt", "Pt", "Pt", "Pt", "Pt", "Pt", "Pt", "Pt", "Pt", "Pt", "Pt", "Pt", "Pt", "Pt", "Pt", "Pt", "Pt", "Pt", "Pt", "Pt", "Pt", "Pt", "Pt", "Pt", "Pt", "Pt", "Pt"], "positions_angstrom": [[4.082, 2.352, 5.5], [6.12, 5.882, 5.5], [8.157, 2.352, 5.5], [10.195, 5.882, 5.5], [2.042, 1.176, 6.324], [4.08, 4.706, 6.324], [6.117, 1.176, 6.324], [8.155, 4.706, 6.324], [0.005, 0.001, 7.172], [2.043, 3.53, 7.172], [4.081, 0.001, 7.172], [6.118, 3.53, 7.172], [2.039, 1.176, 8.812], [4.077, 4.705, 8.812], [6.114, 1.176, 8.812], [8.152, 4.705, 8.812], [0.0, 0.0, 9.662], [2.038, 3.529, 9.662], [4.075, 0.0, 9.662], [6.113, 3.529, 9.662], [4.081, 2.356, 10.518], [6.111, 5.88, 10.519], [8.144, 2.354, 10.524], [10.188, 5.889, 10.498], [4.081, 7.046, 12.161], [2.036, 3.543, 12.148], [8.133, 7.052, 12.154], [6.103, 3.555, 12.187], [4.063, 2.354, 13.01], [6.106, 5.892, 13.028], [8.149, 2.355, 13.014], [10.179, 5.9, 12.98], [2.036, 1.19, 13.766], [4.009, 4.711, 13.883], [6.101, 1.172, 13.765], [8.191, 4.724, 13.835], [11.522, 4.797, 16.32], [10.14, 2.429, 16.38], [12.872, 7.151, 16.375], [8.752, 4.766, 16.334], [7.422, 2.428, 16.393], [10.153, 7.15, 16.353], [14.22, 4.792, 16.391], [12.869, 2.438, 16.401], [15.584, 7.147, 16.381], [13.259, 5.822, 18.777], [11.889, 3.471, 18.759], [14.615, 8.171, 18.783], [10.546, 5.81, 18.702], [9.178, 3.472, 18.734], [11.899, 8.166, 18.779], [15.977, 5.814, 18.756], [14.608, 3.461, 18.783], [17.33, 8.162, 18.782], [15.014, 6.841, 21.12], [13.656, 4.488, 21.12], [12.297, 2.135, 21.12], [12.297, 6.841, 21.12], [10.939, 4.488, 21.12], [9.58, 2.135, 21.12], [9.58, 6.841, 21.12], [8.222, 4.488, 21.12], [6.863, 2.135, 21.12], [12.297, 5.272, 23.387], [10.939, 2.919, 23.387], [13.656, 7.625, 23.387], [9.58, 5.272, 23.387], [8.222, 2.919, 23.387], [10.939, 7.625, 23.387], [15.014, 5.272, 23.387], [13.656, 2.919, 23.387], [16.372, 7.625, 23.387]]}, "structure_relaxed_by_DFT": {"cell_angstrom": [[8.151, 0.0, 0.0], [4.075, 7.059, 0.0], [0.0, 0.0, 28.887]], "elements": ["F", "F", "F", "F", "Sr", "Sr", "Sr", "Sr", "F", "F", "F", "F", "F", "F", "F", "F", "Sr", "Sr", "Sr", "Sr", "F", "F", "F", "F", "F", "F", "F", "F", "Sr", "Sr", "Sr", "Sr", "F", "F", "F", "F", "Pt", "Pt", "Pt", "Pt", "Pt", "Pt", "Pt", "Pt", "Pt", "Pt", "Pt", "Pt", "Pt", "Pt", "Pt", "Pt", "Pt", "Pt", "Pt", "Pt", "Pt", "Pt", "Pt", "Pt", "Pt", "Pt", "Pt", "Pt", "Pt", "Pt", "Pt", "Pt", "Pt", "Pt", "Pt", "Pt"], "positions_angstrom": [[4.082, 2.352, 5.5], [6.12, 5.882, 5.5], [8.157, 2.352, 5.5], [10.195, 5.882, 5.5], [2.042, 1.176, 6.324], [4.08, 4.706, 6.324], [6.117, 1.176, 6.324], [8.155, 4.706, 6.324], [0.005, 0.001, 7.172], [2.043, 3.53, 7.172], [4.081, 0.001, 7.172], [6.118, 3.53, 7.172], [2.039, 1.176, 8.812], [4.077, 4.705, 8.812], [6.114, 1.176, 8.812], [8.152, 4.705, 8.812], [0.0, 0.0, 9.662], [2.038, 3.529, 9.662], [4.075, 0.0, 9.662], [6.113, 3.529, 9.662], [4.081, 2.353, 10.517], [6.112, 5.878, 10.519], [8.144, 2.353, 10.518], [10.188, 5.886, 10.498], [4.085, 7.04, 12.149], [2.037, 3.539, 12.139], [8.135, 7.043, 12.149], [6.107, 3.554, 12.177], [4.07, 2.348, 12.996], [6.109, 5.888, 13.02], [8.149, 2.348, 12.996], [10.185, 5.889, 12.968], [2.034, 1.192, 13.712], [4.014, 4.711, 13.837], [6.108, 1.152, 13.713], [8.2, 4.711, 13.814], [11.518, 4.807, 16.322], [10.153, 2.453, 16.363], [12.876, 7.168, 16.383], [8.764, 4.798, 16.328], [7.432, 2.451, 16.394], [10.155, 7.17, 16.35], [14.225, 4.81, 16.397], [12.878, 2.458, 16.398], [15.594, 7.169, 16.382], [13.265, 5.823, 18.748], [11.894, 3.476, 18.736], [14.623, 8.177, 18.754], [10.548, 5.812, 18.693], [9.182, 3.47, 18.72], [11.905, 8.168, 18.751], [15.985, 5.81, 18.733], [14.612, 3.461, 18.757], [17.338, 8.16, 18.755], [15.009, 6.825, 21.073], [13.651, 4.472, 21.073], [12.292, 2.119, 21.073], [12.292, 6.825, 21.073], [10.934, 4.472, 21.073], [9.576, 2.119, 21.073], [9.576, 6.825, 21.073], [8.217, 4.472, 21.073], [6.859, 2.119, 21.073], [12.292, 5.257, 23.34], [10.934, 2.904, 23.34], [13.651, 7.609, 23.34], [9.576, 5.257, 23.34], [8.217, 2.904, 23.34], [10.934, 7.609, 23.34], [15.009, 5.257, 23.34], [13.651, 2.904, 23.34], [16.368, 7.609, 23.34]]}, "run_times": ["search of a film's placings with PET-MAD (72 atoms): 50 s on 16 vCPUs (AMD EPYC).", "r²SCAN+rVV10 relaxation of a slab, 5 runs (36 to 72 atoms): 49 to 156 s each on 16 vCPUs (AMD EPYC, Intel Xeon).", "r²SCAN+rVV10 levels of a slab (72 atoms): 60 s on 16 vCPUs (AMD EPYC)."]}